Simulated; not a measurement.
{"step": "Me-amd* → CH3NC(CH3)NCH2* + H*", "abbreviations": {"Me-amd": "N,N'-dimethylacetamidinate, C4H9N2"}, "face": "Ru(10-15)", "about": "Part of a network of reactions for the thermal atomic layer deposition of Ru on itself. The slab was cut from the crystal at rev-vdW-DF2's lattice (a = 2.711, c = 4.276 Å), and is 7.2 Å thick, with its lowest 50% of atoms held. It has narrow (0001) terraces, between steps of both close-packed sorts. In rev-vdW-DF2's tests of this slab with Cl, CO and an adatom, a finer k-mesh than the energies' moved an energy of adsorption by up to 0.01 eV (0.6%), a wider cell (where the site was the same) by 0.01 eV (0.6%), and more held layers by 0.13 eV (7.0%), where the percentages are of those energies' mean size.", "method": "Plane-wave PAW DFT in our DFT code. rev-vdW-DF2 made the structures and vibrations, from starts that learned potentials proposed, and r²SCAN+rVV10, optB88-vdW and RPBE are single points on those structures. optB88-vdW is close kin to rev-vdW-DF2, so their agreement shows little, and RPBE has no dispersion, so it binds large fragments too weakly. A star marks what is adsorbed. Each fragment is alone in its cell on a clean face, where a film that grows is crowded and rough. Energies are electronic, with no zero-point energy unless they say so. The slab is Ru80, with its lowest 40 atoms held, in a cell of 1.35 nm² by 25 Å, with a dipole correction. Its k-mesh is 2×2 shifted for structures and 3×3 for energies, which are extrapolated from a Gaussian smearing of 0.2 eV. Each energy had a search for lower electronic states. rev-vdW-DF2's also tested for a magnet, and the other methods have spin only where it found one. Wavenumbers are with the slab held still, so by the reduced mass the stretch of a bond to one of its atoms is too low, by up to about half where that atom is much the lighter. Reactants and products are each at their lowest found, and apart, from runs that aren't among those timed here. Atoms count as bonded within 1.22 times the sum of their covalent radii plus 0.1 Å, and hollows of different stacking aren't told apart.", "search": "The learned potential PET-MAD began 18 scans and 40 guesses with the bonds half made, and refined the lowest, which it also tried at 24 other places. Another learned potential climbed from 32 copies of the lowest tops. DFT tried 2 of the lowest paths, and a lower one may exist. Moves between sites and conformers are taken to be faster than the step. One calculator jumped between all these structures, which is the likely cause of any warning on its trajectory's energy.", "known_errors": ["Against 15 barriers of small molecules on Ru, Rh, Ir and NiAl, derived from measurements (three are those of functionals that match molecular beams, one of them RPBE), the mean absolute error was 0.41 eV (46% of the mean size) in rev-vdW-DF2, 0.50 (55%) in r²SCAN+rVV10, 0.35 (39%) in optB88-vdW and 0.16 (18%) in RPBE. On average rev-vdW-DF2 put the 7 from the gas 0.56 eV (77%) too low, the 5 splittings on the surface 0.29 eV (31%) too low and the 3 recombinations 0.28 eV (22%) too high. In rev-vdW-DF2, 29 differences between them of over 0.2 eV (0.87 on average) were 58% off, and 86% had the right sign. So rev-vdW-DF2 missed our pass mark (0.2 eV and 25%, with differences under 50% off and 85% right in sign). RPBE met it. Trends between faces are barely tested. No measured case had a halogen, a precursor or a large ligand, or was on Mo or a silicide.", "A random 162 steps were searched again on PET-MAD alone, about three times as hard and from another seed. In rev-vdW-DF2 its top was over 0.1 eV lower (about 14% of a typical barrier) in 24, and that much higher in 11. Only 10 of the lower ones were converged saddles that lead to the products, and those were at most 0.5 eV lower.", "As a test of the program alone, VASP made r²SCAN+rVV10 single points on the same structures for 1099 steps of smaller fragments without spin. Its barriers differed from our DFT code's by a mean 0.004 eV (0.6% of their mean size), and by at most 0.03."], "outcome": "The top is a saddle that was converged on DFT's forces, with a negative curvature along its mode. DFT relaxations from its two sides gave the structures before and after it. Those could stop at 0.05 eV/Å, so either may be a shelf and no true minimum.", "top_above_the_reactants_eV": {"rev-vdW-DF2": 0.67, "r²SCAN+rVV10": 0.7, "optB88-vdW": 0.77, "RPBE": 0.85, "range": "0.18 eV, 24% of their mean size (0.10 eV without RPBE)"}, "reaction_energy_eV": {"rev-vdW-DF2": -0.16, "r²SCAN+rVV10": -0.19, "optB88-vdW": -0.1, "RPBE": -0.09, "range": "0.10 eV, 74% of their mean size (0.09 eV without RPBE)", "signs": "agree"}, "rates": {"about": "By transition-state theory, at kT/h over the highest in free energy of the top and the two sides, with no tunnelling, diffusion or count of equivalent paths. Where two fragments meet, a constant is per site, and is to be multiplied by both coverages. The adsorbate's atoms vibrate harmonically on a rigid slab, with imaginary modes and those under 50 cm⁻¹ raised to that, which understates the entropy of what is loosely bound.", "°C": [200, 300, 400], "forward": {"rev-vdW-DF2_zero_point_change_to_the_top_eV": -0.18, "rev-vdW-DF2_prefactor_over_the_top_at_300_°C_per_s": "4.5e+12", "log10_rate_constant_per_s": {"rev-vdW-DF2": [7.3, 8.3, 9.0], "r²SCAN+rVV10": [7.0, 8.1, 8.8], "optB88-vdW": [6.3, 7.5, 8.3], "RPBE": [5.5, 6.8, 7.7], "range": [1.8, 1.5, 1.3], "range_without_RPBE": [1.0, 0.8, 0.7]}}, "backward": {"rev-vdW-DF2_zero_point_change_to_the_top_eV": -0.02, "rev-vdW-DF2_prefactor_over_the_top_at_300_°C_per_s": "9.2e+12", "log10_rate_constant_per_s": {"rev-vdW-DF2": [4.2, 5.8, 6.9], "r²SCAN+rVV10": [3.6, 5.3, 6.4], "optB88-vdW": [3.9, 5.5, 6.6], "RPBE": [3.1, 4.9, 6.1], "range": [1.1, 0.9, 0.8], "range_without_RPBE": [0.6, 0.5, 0.5]}}}, "in_rev-vdW-DF2": {"apart": {"Me-amd*": "N to 1 Ru (×2)", "CH3NC(CH3)NCH2*": "C to 1 Ru; N to 1 Ru (×2)", "H*": "H to 2 Ru"}, "along_the_path": {"before": {"eV_against_the_top_on_the_structures_mesh": -0.66, "parting_C12–H13_Å": 1.11, "bonded": "N to 1 Ru (×2)"}, "top": {"eV_against_the_top_on_the_structures_mesh": 0.0, "parting_C12–H13_Å": 1.54, "bonded": "N to 1 Ru (×2); C to 1 Ru; H to 1 Ru"}, "after": {"eV_against_the_top_on_the_structures_mesh": -0.83, "parting_C12–H13_Å": 2.71, "bonded": "N to 1 Ru (×2); C to 1 Ru; H to 2 Ru"}}, "at_the_top": {"bonds_to_the_slab_Å": {"N5–Ru(s)": [2.09], "N11–Ru(s)": [1.97], "C12–Ru(s)": [2.37], "H13–Ru(s)": [1.76]}, "own_bonds_Å": {"C1–N5": 1.47, "N5–C6": 1.34, "C6–C7": 1.5, "C6–N11": 1.35, "N11–C12": 1.42}, "bader_charge_e": -0.44, "bader_charges_e": {"C1": 0.32, "N5": -1.08, "C6": 1.01, "C7": 0.01, "N11": -1.12, "C12": 0.23}, "work_function_eV": {"clean": 4.87, "with_it": 4.11}, "d_band_centre_of_the_bonded_atoms_when_clean_eV": -1.32, "largest_move_of_a_slab_atom_Å": 0.15, "wavenumbers_cm-1": "991i 44 53 91 121 131 192 212 236 306 320 369 394 511 538 580 666 674 838 962 997 1008 1049 1066 1107 1137 1157 1344 1356 1370 1383 1400 1413 1427 1444 1453 1524 2877 2887 2920 2946 2971 2978 3020 3065", "structure_Å": "C1 0.00 0.00 2.35; H2 -1.09 -0.12 2.20; H3 0.24 -0.01 3.42; H4 0.48 -0.88 1.89; N5 0.51 1.21 1.69; C6 0.05 2.39 2.11; C7 -0.98 2.52 3.20; H8 -1.98 2.55 2.73; H9 -0.85 3.45 3.76; H10 -0.96 1.67 3.89; N11 0.52 3.52 1.53; C12 0.10 4.86 1.73; H13 -0.52 5.49 0.47; H14 0.83 5.46 2.30; H15 -0.91 4.98 2.15; Ru(s) 1.57 0.81 -0.07; Ru(s) 1.49 3.46 -0.18; Ru(s) 1.05 6.08 -0.06"}}, "run_times": ["a search for a fragment's poses with the learned potential PET-MAD (95 atoms): 1,066 s on 16 vCPUs (Intel Xeon).", "a search for a step's saddles with the learned potential PET-MAD (95 atoms): 951 s on 16 vCPUs (Intel Xeon).", "rev-vdW-DF2 search for a saddle and its ends in our DFT code, with the learned potential PET-MAD choosing the steps (95 atoms): 4,987 s on 16 vCPUs (Intel Xeon).", "rev-vdW-DF2 relaxation of a slab in our DFT code (80 atoms): 45 s on 16 vCPUs (AMD EPYC).", "rev-vdW-DF2 single point on a slab in our DFT code, with a search for lower electronic states, 3 runs (80 to 95 atoms): 31 to 763 s each on 16 vCPUs (AMD EPYC, Intel Xeon).", "r²SCAN+rVV10 single point on a slab in our DFT code, with a search for lower electronic states, 2 runs (80 to 95 atoms): 170 to 237 s each on 16 vCPUs (AMD EPYC).", "optB88-vdW single point on a slab in our DFT code, with a search for lower electronic states, 2 runs (80 to 95 atoms): 45 to 105 s each on 16 vCPUs (AMD EPYC, Intel Xeon).", "RPBE single point on a slab in our DFT code, with a search for lower electronic states, 2 runs (80 to 95 atoms): 39 to 144 s each on 16 vCPUs (AMD EPYC, Intel Xeon).", "searches for saddles and their ends with a learned potential, and not DFT (95 atoms): 21 s on one shared H100.", "rev-vdW-DF2 force constants of an adsorbate by finite differences in our DFT code, 3 runs (95 atoms): 689 to 1,593 s each on 16 vCPUs (AMD EPYC, Intel Xeon)."]}